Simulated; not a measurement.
{"formula": "Zr3WMn8", "space_group": "P1", "property": "plasma frequency and Fermi velocity", "method": {"name": "r²SCAN", "program": "The DFT code and BoltzTraP2 26.3.1", "known_error": "In our tests on 28 metals, its plasma frequencies missed the measured ones by 13% in the median and were mostly too high, most of all in the magnets Fe and FeSn, at 1.7 and 2.6 times the measured."}, "notes": ["BoltzTraP2 interpolated the bands from 1460 irreducible k-points. The sums over the Fermi surface are at 300 K, without spin–orbit coupling. The plasma frequency is Drude's, unscreened. All electrons are taken to have one mean free path λ, which isn't calculated. Correlations that make electrons heavier are left out.", "These are the figures of the magnetic order that is given, and can change much with that order.", "The remaining notes are on the crystal's structure and ground state.", "A non-collinear magnetic order, of which none was calculated, may be lower.", "r²SCAN can give a metal moments that are too large, or that the real one lacks, and can choose the wrong order.", "r²SCAN's large moments on Mn made several metals' volumes over 5% too large in our tests."], "caution": "The crystal's structure or ground state is in some doubt; see the notes after the results.", "structure": {"cell": {"a": 5.073, "b": 5.11, "c": 8.864, "alpha": 73.61, "beta": 73.61, "gamma": 60.68}, "sites": [["Zr", "1a", 0, 0, 0], ["Zr", "1a", 0.1196, 0.128, 0.6207], ["Zr", "1a", 0.504, 0.5013, 0.4825], ["W", "1a", 0.6223, 0.62, 0.117], ["Mn", "1a", 0.0694, 0.5749, 0.8177], ["Mn", "1a", 0.0874, 0.5533, 0.2987], ["Mn", "1a", 0.0941, 0.0522, 0.2946], ["Mn", "1a", 0.3147, 0.3175, 0.0578], ["Mn", "1a", 0.5702, 0.0746, 0.8144], ["Mn", "1a", 0.5769, 0.5815, 0.814], ["Mn", "1a", 0.5932, 0.0462, 0.3013], ["Mn", "1a", 0.811, 0.8119, 0.5557]], "relaxed_in": "r²SCAN", "starting_structure": "a calculated one from the Alexandria database"}, "values": {"plasma_frequency_eV": 1.4, "rms_fermi_velocity_1e5_m_per_s": 1.15, "resistivity_times_mean_free_path_1e-16_ohm_m2": 31.1, "lowest_plasma_frequency_eV": 1.27, "highest_plasma_frequency_eV": 1.59, "resistivity_times_mean_free_path_along_best_axis_1e-16_ohm_m2": 25.2, "resistivity_times_mean_free_path_along_worst_axis_1e-16_ohm_m2": 37.6, "spin_polarisation_of_current_percent": 2}, "ground_state": {"method": "r²SCAN", "program": "dft", "energy_above_hull_meV_per_atom": 90, "magnetic_order": "ferrimagnetic", "kind_of_order_is_decided_in_this_method": false}, "notes_on_the_results": {"notes": ["The plasma frequency is 1.59 eV at 14° from a, 1.33 at 31° from the normal to the ac plane and 1.27 at 12° from [1−1−1], with a root mean square of 1.40.", "The resistivity times λ is 25.2 × 10⁻¹⁶ Ω m² at 16° from a, 33.0 at 19° from the normal to the ac plane and 37.6 at 13° from [1−1−1], with a harmonic mean of 31.1.", "The mean plasma frequency is 1.00 eV for the majority spin and 0.98 eV for the minority spin, which add in squares. In these sums the two spins have 0.42 and 0.49 states per eV and atom, with root-mean-square velocities of 1.21 and 1.09 × 10⁵ m/s. With one relaxation time, the current's spin polarisation is 2%, in favour of the majority spin.", "The remaining notes are on the crystal's structure and ground state.", "The crystal's relaxation began in space group R3m with 12 atoms in the primitive cell, and didn't keep that symmetry.", "The magnetic order is undecided, since the lowest states are too close to rank with confidence.", "Against the structure on which the magnetic orders were first compared, the lowest one's relaxation strains the crystal by up to 2.1% and shifts atoms by up to 0.12 Å."]}, "run_times": {"this_property": ["r²SCAN single point with band energies, 8 runs (12 atoms, 500 k-points, spin-polarised): from 68 s (bands at 273 k-points) to 3.8 min (bands at 226 k-points) on 16 vCPUs, summing to 15 min.", "BoltzTraP2, band interpolation and Boltzmann transport, 3 runs (12 atoms, 16 bands): from 4 s (226 irreducible k-points) to 11 s (1,460 irreducible k-points) on 4 vCPUs (AMD EPYC), summing to 21 s.", "Together these used 4.1 vCPU-hours."]}}